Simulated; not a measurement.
{"formula": "C12H18N2O4", "space_group": "P2_1", "property": "effective masses", "method": {"name": "r²SCAN+rVV10 without spin–orbit coupling or phonons, as the bare bands' conductivity masses, averaged over each edge's carriers at 300 K", "program": "The DFT code and BoltzTraP2 26.3.1"}, "notes": ["A carrier's mass is the harmonic mean over directions.", "The distance to the next band is the least at one k-point, among the states within 0.1 eV of the edge.", "A density-of-states mass gives the effective density of states at 300 K, and can lie under the conductivity mass where a band isn't parabolic.", "Values are capped at 50 mₑ. A heavier mass is only rough, and the interpolation's noise can make it far too light.", "Coordinates of k are in the reciprocal axes of the conventional cell.", "The remaining notes are on the crystal's structure and ground state.", "In a crystal of molecules, the gap in r²SCAN+rVV10 was typically 35 to 45% narrower than by G₀W₀ in our tests."], "caution": "The crystal's structure or ground state is in some doubt; see the notes after the results.", "values": {"electron_mass_mₑ": 26, "electron_masses_by_direction_mₑ": {"along b": 13, "along a": 28, "normal to the ab plane": "over 50"}, "electron_density_of_states_mass_mₑ": 13, "effective_density_of_conduction_states_at_300_K_per_cm3": 1.1e+21, "conduction_bottom_at": "zone-boundary point k = (0.5, 0, 0)", "distance_to_the_next_conduction_band_eV": 0.0, "hole_mass_mₑ": 12, "hole_masses_by_direction_mₑ": {"along b": 5.3, "at 3° from a": 23, "at 3° from the normal to the ab plane": "over 50"}, "hole_density_of_states_mass_mₑ": 7.3, "effective_density_of_valence_states_at_300_K_per_cm3": 4.9e+20, "valence_top_at": "zone-boundary point k = (0, 0, 0.5)", "distance_to_the_next_valence_band_eV": 0.06}, "structure": {"cell": {"a": 5.985, "b": 7.62, "c": 13.125, "beta": 101.73}, "sites": [["C", "2a", 0.0708, 0, 0.0916], ["C", "2a", 0.0481, 0.1049, 0.4134], ["C", "2a", 0.0945, 0.1035, 0.5303], ["C", "2a", 0.1529, 0.5999, 0.9402], ["C", "2a", 0.235, 0.432, 0.2093], ["C", "2a", 0.2596, 0.0236, 0.3841], ["C", "2a", 0.2911, 0.535, 0.0437], ["C", "2a", 0.2964, 0.5852, 0.857], ["C", "2a", 0.3497, 0.0896, 0.8439], ["C", "2a", 0.406, 0.1233, 0.7388], ["C", "2a", 0.3911, 0.5423, 0.2888], ["C", "2a", 0.4006, 0.9564, 0.4849], ["H", "2a", 0.0415, 0.8594, 0.0992], ["H", "2a", 0.0126, 0.2392, 0.3862], ["H", "2a", 0.1057, 0.5265, 0.6133], ["H", "2a", 0.1628, 0.0463, 0.1672], ["H", "2a", 0.0867, 0.3899, 0.2397], ["H", "2a", 0.1814, 0.0168, 0.0359], ["H", "2a", 0.1159, 0.7386, 0.9513], ["H", "2a", 0.1927, 0.1567, 0.8508], ["H", "2a", 0.222, 0.915, 0.3293], ["H", "2a", 0.2094, 0.6456, 0.7843], ["H", "2a", 0.3259, 0.3153, 0.1907], ["H", "2a", 0.3228, 0.9487, 0.8533], ["H", "2a", 0.3135, 0.6109, 0.345], ["H", "2a", 0.33, 0.4477, 0.8418], ["H", "2a", 0.352, 0.2472, 0.7013], ["H", "2a", 0.363, 0.1205, 0.3532], ["H", "2a", 0.359, 0.4019, 0.0357], ["H", "2a", 0.4609, 0.6495, 0.8817], ["O", "2a", 0.0198, 0.6671, 0.4126], ["O", "2a", 0.1475, 0.5287, 0.1169], ["O", "2a", 0.4237, 0.3724, 0.5019], ["O", "2a", 0.4762, 0.6519, 0.0735], ["N", "2a", 0.2962, 0.012, 0.5644], ["N", "2a", 0.378, 0.9675, 0.6689]], "relaxed_in": "r²SCAN+rVV10", "starting_structure": "a measured one from the Crystallography Open Database"}, "ground_state": {"method": "r²SCAN+rVV10", "program": "dft", "energy_above_hull_meV_per_atom": 225, "magnetic_order": "none"}, "notes_on_the_results": {"notes": ["Electrons, whose edge lies at the zone-boundary point k = (0.5, 0, 0): 12.7 mₑ along b, 28.5 along a and over 2000 normal to the ab plane, with a harmonic mean of 26.2. Their density-of-states mass, with all bands and valleys, is 12.6 mₑ. At the edge's own wavevector, the next band lies 0.14 eV higher. Among the states within 0.1 eV of the edge, that vertical distance falls to zero.", "Holes, whose edge lies at the zone-boundary point k = (0, 0, 0.5): 5.26 mₑ along b, 23.3 at 3° from a and 85 at 3° from the normal to the ab plane, with a harmonic mean of 12.3. Their density-of-states mass, with all bands and valleys, is 7.28 mₑ. At the edge's own wavevector, the next band lies 0.23 eV lower. Among the states within 0.1 eV of the edge, that vertical distance falls to about 0.06 eV.", "The remaining notes are on the crystal's structure and ground state.", "Its volume ends 5% smaller than in the measured structure from which it began. The calculation leaves out thermal and zero-point expansion.", "Another structure of this formula, a measured one (COD 2210806) in space group C2/c, made of separate C₆H₉O₂N molecules, lies 65 meV per atom below the crystal."], "on_the_method": {"known_error": "We have no test on crystals of molecules or on bands as narrow as its electrons' and holes', whose masses depend strongly on the functional, and whose real carriers often hop as small polarons."}}, "run_times": {"this_property": ["r²SCAN+rVV10 single point with band energies, 6 runs (72 atoms, 24 k-points): from 19 s (bands at 1 k-point) to 7.5 min (bands at 320 k-points) on 16 vCPUs (Intel Xeon), summing to 13 min.", "BoltzTraP2, band interpolation and Boltzmann transport (72 atoms, 6 bands, 180 irreducible k-points): 4 s on 4 vCPUs (AMD EPYC).", "Together these used 3.5 vCPU-hours."]}}